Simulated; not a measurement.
{"formula": "BaLuSi4N7", "space_group": "P6_3mc", "property": "electric field gradients and quadrupole couplings", "method": {"name": "r²SCAN", "program": "dft", "known_error": "In our tests on 74 crystals, 83 quadrupole couplings of various elements lay typically 10% from the measured ones, and within 25% four times in five, though small ones can be far off."}, "notes": ["The gradients are for atoms at rest. Vzz is the tensor's principal value of largest size. A coupling is the size of eQVzz/h, for the isotope's tabulated quadrupole moment Q (Stone, IAEA, INDC(NDS)-0833, 2021). A site's number counts its element's sites in the structure's order.", "Spin–orbit coupling is left out, which can move the gradients at and beside Lu. In our tests it moved some heavy elements' by next to nothing, and Bi's in Bi₂Se₃ by over half.", "The remaining notes are on the crystal's structure and ground state.", "The gap in r²SCAN is typically 20 to 30% too narrow, by our tests."], "values": {"sites": {"Ba": {"Vzz_1e21_V_per_m2": -0.174, "asymmetry": 0.0, "isotope": "137Ba", "quadrupole_coupling_size_MHz": 0.995, "highest_NQR_line_MHz": 0.498}, "Lu": {"Vzz_1e21_V_per_m2": -2.41, "asymmetry": 0.0, "isotope": "175Lu", "quadrupole_coupling_size_MHz": 204, "highest_NQR_line_MHz": 43.7}, "Si1": {"Vzz_1e21_V_per_m2": 4.18, "asymmetry": 0.0}, "Si2": {"Vzz_1e21_V_per_m2": 5.68, "asymmetry": 0.25}, "N1": {"Vzz_1e21_V_per_m2": -0.56, "asymmetry": 0.0, "Vzz_axis": "along c (towards a neighbouring Si)", "isotope": "14N", "quadrupole_coupling_size_MHz": 0.278, "highest_NQR_line_MHz": 0.209}, "N2": {"Vzz_1e21_V_per_m2": 2.84, "asymmetry": 0.35, "Vzz_axis": "at 48° to its shortest bond (to Si)", "isotope": "14N", "quadrupole_coupling_size_MHz": 1.4, "highest_NQR_line_MHz": 1.17}, "N3": {"Vzz_1e21_V_per_m2": 3.41, "asymmetry": 0.36, "Vzz_axis": "at right angles to c", "isotope": "14N", "quadrupole_coupling_size_MHz": 1.69, "highest_NQR_line_MHz": 1.42}}}, "structure": {"cell": {"a": 6.017, "c": 9.796}, "sites": [["Ba", "2b", "1/3", "2/3", 0], ["Lu", "2b", "1/3", "2/3", 0.3738], ["Si", "2a", 0, 0, 0.4507], ["Si", "6c", 0.1741, 0.8259, 0.6837], ["N", "2a", 0, 0, 0.2593], ["N", "6c", 0.154, 0.846, 0.51], ["N", "6c", 0.4889, 0.5111, 0.7377]], "relaxed_in": "r²SCAN", "starting_structure": "a guess, made by putting other elements into another crystal's structure, and relaxing or resizing it with learned potentials"}, "ground_state": {"method": "r²SCAN", "program": "dft", "energy_above_hull_meV_per_atom": 0, "magnetic_order": "none"}, "notes_on_the_results": {"notes": ["By Löwdin's projections, N1's p orbital along the axis of Vzz holds 1.47 electrons, and the two across it 1.47 each on average; N2's p orbital along the axis of Vzz holds 1.42 electrons, and the two across it 1.56 each on average; N3's p orbital along the axis of Vzz holds 1.40 electrons, and the two across it 1.56 each on average. These counts move charge from anions to cations, so they compare only between sites with like neighbours, and to about 0.03 electron. In our tests an imbalance of under 0.2 electron followed the gradient poorly."]}, "run_times": {"this_property": ["r²SCAN single point with electric field gradients (26 atoms, 144 k-points): 20 s on 4 vCPUs (Intel Xeon).", "r²SCAN single point (26 atoms, 144 k-points): 36 s on 4 vCPUs (Intel Xeon).", "Together these used 3.7 vCPU-minutes."]}}